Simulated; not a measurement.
{"formula": "KGdPdO3", "space_group": "C2/m", "property": "surface energy and band edges", "of": {"face": "(0 0 1)", "termination": "K, with O at 1.16 Å beneath it as cut"}, "method": {"name": "r²SCAN on a slab, with HSE06 for the band edges that are marked so", "program": "dft", "known_error": "Magnets with a gap are untested, and on ten faces of other crystals ionisation energies were on average 0.8 eV too low in r²SCAN and 0.4 eV off in HSE06, and up to 1.7 and 1.1 too low."}, "notes": ["The slab was started in the crystal's magnetic order, and no other was tried at the face.", "The moments are sizes, for each element's outermost atoms, however deep those lie. Each is within a sphere whose radius is about 0.4 of its atom's shortest bond, so a change in that bond at the face changes the value by that alone.", "The cut breaks 23.6 K–O (2.92 to 2.95 Å) bonds per nm², for the two new faces together.", "The slab's atoms weren't shaken in DFT, so any distortion that orders the orbitals at the face may have been missed. In our tests with a U on six faces whose ions have a choice of orbitals, shaking lowered two surface energies, by 12 and 23%.", "The slab is bare and stoichiometric. A learned potential (PET-OMat, with Tb for Gd) chose its cut and starting positions, from which r²SCAN relaxed it, with its middle held. A reconstruction may have been missed.", "The remaining notes are on the crystal's structure and ground state.", "r²SCAN can choose the wrong magnetic order, or give one to a crystal that really has none."], "values": {"surface_energy_J_per_m2": 0.45, "ionisation_energy_eV": 2.37, "electron_affinity_eV": 1.38, "ionisation_energy_hse06_eV": 3.11, "electron_affinity_hse06_eV": 0.67, "gap_at_face_eV": 0.99, "tensile_surface_stress_averaged_over_directions_N_per_m": 0.0, "outer_atoms_move_out_from_slab_middle_A": {"K": -0.2}, "moment_within_spheres_of_topmost_atoms_μB": {"Gd": 6.85}, "their_moment_within_spheres_in_the_crystal_μB": {"Gd": 6.85}}, "structure": {"cell": {"a": 13.033, "b": 3.908, "c": 7.337, "beta": 104.48}, "sites": [["K", "4i", 0.1436, 0, 0.0635], ["Gd", "4i", 0.15, 0, 0.5768], ["Pd", "4i", 0.4929, 0, 0.7245], ["O", "4i", 0.0064, 0, 0.3115], ["O", "4i", 0.3293, 0, 0.6319], ["O", "4i", 0.3471, 0, 0.2268]], "relaxed_in": "r²SCAN", "starting_structure": "a measured one from the Crystallography Open Database", "slab": {"atoms": 36, "thickness_A": 21.3, "surface_cell": {"a": 3.91, "b": 6.8, "gamma": 106.7}}}, "ground_state": {"method": "r²SCAN", "program": "dft", "energy_above_hull_meV_per_atom": 6, "magnetic_order": "antiferromagnetic"}, "notes_on_the_results": {"notes": ["The remaining notes are on the crystal's structure and ground state.", "At its size, the gap in r²SCAN is typically 20 to 40% too narrow, by our tests, and can be under half the real one."]}, "run_times": {"this_property": ["The learned potential PET-OMat, first guess at the structure, which DFT may not use (12 atoms): 11 s on 4 vCPUs (Intel Xeon).", "The learned potential PET-OMat, screening and relaxations of candidate slabs, 3 runs (at most 96 atoms): from 49 s (1 face) to 6.9 min (13 faces) on 16 vCPUs (AMD EPYC), summing to 8.9 min.", "r²SCAN relaxation in a fixed cell, 6 runs (spin-polarised, cell with vacuum): from 50 s (24 atoms, 10 k-points, 5 steps) to 2.9 min (36 atoms, 18 k-points, 4 steps) on 16 vCPUs (Intel Xeon), summing to 9.2 min.", "r²SCAN single point, 7 runs (spin-polarised): from 35 s (24 atoms, 18 k-points, cell with vacuum) to 2.9 min (36 atoms, 32 k-points, cell with vacuum) on 16 vCPUs (Intel Xeon), summing to 8.6 min.", "r²SCAN single point, 5 runs (spin-polarised): from 37 s (12 atoms, 72 k-points) to 78 s (24 atoms, 10 k-points, cell with vacuum) on 4 vCPUs (Intel Xeon), summing to 4.7 min.", "r²SCAN single point with band energies, 3 runs (36 atoms, spin-polarised, cell with vacuum): from 89 s (18 k-points, bands at 26 k-points) to 6.1 min (32 k-points, bands at 32 k-points) on 16 vCPUs (Intel Xeon), summing to 10 min.", "r²SCAN single point with band energies (12 atoms, 36 k-points, bands at 1 k-point, spin-polarised): 25 s on 4 vCPUs (Intel Xeon).", "HSE06 single point, 4 runs (spin-polarised): from 39 s (12 atoms, 36 k-points) to 2.5 min (24 atoms, 8 k-points, cell with vacuum) on 16 vCPUs (Intel Xeon), summing to 7.4 min.", "Together these used 12 vCPU-hours.", "These runs were for 3 cuts of its faces together."]}}